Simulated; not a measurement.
{"formula": "Ni12GeSi3", "space_group": "P4/mmm", "property": "optical response and colour of a metal", "method": {"name": "r²SCAN", "program": "dft", "known_error": "In our tests on 21 metals, its reflectance near 633 nm missed the measured one by 4 percentage points in the median, but by 19 to 28 in copper, TiN and AuAl₂, and in an earlier test by 38 in VN."}, "notes": ["The spectrum is that of independent particles, without local fields or spin–orbit coupling. The free electrons' damping isn't calculated, but taken as 0.1 eV. The transitions between bands are smeared by 0.1 eV, and their lifetimes, which would smooth peaks and dips, are left out.", "A reflectance is a flat surface's at normal incidence, and the colour is that of its mirror reflection in daylight. They and ε are means over polarisations. The film is free-standing and has that mean ε, and the sunlight is AM1.5G. The sphere is far smaller than the wavelength, and a value for a range is a mean over photon energy.", "The lowest plasmon is taken as the first energy at which ε₁ rises through zero with an ε₂ under 2, or under 5 if that zero is sharp. The strongest peak of energy loss can lie far higher. Over 8 eV ε₁ often grazes zero, so the plasmon can be many eV wide, and another zero could have counted. Its energy hasn't been tested against measurement."], "values": {"unscreened_plasma_energy_of_free_electrons_eV": 1.91, "least_unscreened_plasma_energy_over_polarisations_eV": 1.81, "polarisation_of_plasmon_and_onset": "none, as they are those of the mean ε", "lowest_plasmon_eV": 19.73, "interband_onset_eV": null, "reflectance_percent": {"450 nm": 60, "550 nm": 69, "633 nm": 70, "650 nm": 70}, "permittivity_at_633_nm": {"ε1": -14, "ε2": 31}, "interband_ε2": {"0.5 eV": 20, "0.75 eV": 34, "1 eV": 61, "1.25 eV": 83, "1.5 eV": 55, "2 eV": 29, "3 eV": 9.4, "5 eV": 7.6}, "plasmonic_quality_−ε1/ε2_at_633_nm": 0.46, "colour_CIELAB": {"L*": 86, "a*": -2, "b*": 6, "C*": 7}, "sunlight_absorbed_by_an_opaque_piece_percent": 33, "daylight_through_a_10_nm_film_percent": 17, "width_of_hyperbolic_range_eV": 0.0, "absorption_of_a_small_sphere_in_water_um2_per_um3": {"400 to 700 nm": 16, "700 to 1350 nm": 2.2}, "mean_interband_ε2_from_800_to_2500_nm": 55}, "structure": {"cell": {"a": 3.482, "c": 13.927}, "sites": [["Ni", "1a", 0, 0, 0], ["Ni", "1b", 0, 0, 0.5], ["Ni", "2g", 0, 0, 0.2527], ["Ni", "4i", 0, 0.5, 0.1297], ["Ni", "4i", 0, 0.5, 0.3763], ["Ge", "1c", 0.5, 0.5, 0], ["Si", "1d", 0.5, 0.5, 0.5], ["Si", "2h", 0.5, 0.5, 0.2524]], "relaxed_in": "r²SCAN", "starting_structure": "a guess, made by putting other elements into another crystal's structure, and relaxing or resizing it with learned potentials"}, "ground_state": {"method": "r²SCAN", "program": "dft", "energy_above_hull_meV_per_atom": 1, "magnetic_order": "none"}, "notes_on_the_results": {"notes": ["The free electrons' plasma energy is 1.91 eV (2.0 across c and 1.8 along c). The mean ε₁ first rises through zero at 0.23 eV, but with an ε₂ of 43 that is too damped to count as a plasmon. The lowest zero that is sharp, or has little loss, is the plasmon at 19.73 eV.", "Up to 8 eV, the mean ε₂ of the transitions between bands has local peaks of 88 at 1.2 eV and 10 at 4.6 eV. It is already over 1 at 0.3 eV, the lowest energy that is looked at, so no onset is given. A clear window, in which it stays under 1 just above the plasmon, is looked for only where the plasmon lies under 5 eV.", "Between 0.5 and 5 eV, a small sphere of it in water absorbs with its most prominent peak at 3.76 eV, where its cross-section for each volume is 48 μm² per μm³ and ε is −0.71 + 7.1i. The sphere's plasmon needs ε₁ near −3.5 and a small ε₂."]}, "run_times": {"this_property": ["r²SCAN single point with independent-particle optics (16 atoms, 392 k-points, 242 bands, k·p interpolation between the k-points): 5.5 min on 4 vCPUs (Intel Xeon)."]}}